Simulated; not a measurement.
{"formula": "V4WRu3", "space_group": "Pmmm", "property": "electric field gradients and quadrupole couplings", "method": {"name": "r²SCAN", "program": "dft", "known_error": "In our tests on 74 crystals, none a known magnet or with a U, 83 quadrupole couplings lay typically 10% from the measured ones, but small ones can be far off, and in four salts with nearly degenerate d orbitals Fe's Mössbauer splittings were mostly 1.6 to 3 times too large."}, "notes": ["The gradients are for atoms at rest. Vzz is the tensor's principal value of largest size. A coupling is the size of eQVzz/h, for the isotope's tabulated quadrupole moment Q (Stone, IAEA, INDC(NDS)-0833, 2021). A site's number counts its element's sites in the structure's order.", "Spin–orbit coupling is left out, which can move the gradients at and beside W. In our tests it moved some heavy elements' by next to nothing, and Bi's in Bi₂Se₃ by over half.", "We haven't compared a gradient at W with measurement, so the known error doesn't cover it.", "The gradients are those of the magnetic state, whose order, uneven filling of the orbitals or slight distortion can give a site a gradient or an asymmetry that the structure's symmetry forbids. Where it makes a site's atoms differ, the largest is given. An NQR line leaves out the hyperfine field of that order, which would split it.", "The remaining notes are on the crystal's structure and ground state.", "r²SCAN can give a metal moments that are too large, or that the real one lacks, and can choose the wrong order."], "caution": "Some of these results are doubtful; see the notes after them.", "values": {"sites": {"V1": {"Vzz_1e21_V_per_m2": -2.05, "asymmetry": 0.67, "Vzz_axis": "along b", "isotope": "51V", "quadrupole_coupling_size_MHz": 2.57, "highest_NQR_line_MHz": 0.525}, "V2": {"Vzz_1e21_V_per_m2": 0.35, "asymmetry": 0.4, "Vzz_axis": "along b", "isotope": "51V", "quadrupole_coupling_size_MHz": 0.435, "highest_NQR_line_MHz": 0.092}, "V3": {"Vzz_1e21_V_per_m2": 0.94, "asymmetry": 0.95, "Vzz_axis": "along b", "isotope": "51V", "quadrupole_coupling_size_MHz": 1.18, "highest_NQR_line_MHz": 0.228}, "W": {"Vzz_1e21_V_per_m2": -17.8, "asymmetry": 0.24}, "Ru1": {"Vzz_1e21_V_per_m2": -1.19, "asymmetry": 0.84, "isotope": "101Ru", "quadrupole_coupling_size_MHz": 13.3, "highest_NQR_line_MHz": 3.6}, "Ru2": {"Vzz_1e21_V_per_m2": 3.32, "asymmetry": 0.01, "isotope": "101Ru", "quadrupole_coupling_size_MHz": 36.9, "highest_NQR_line_MHz": 11.1}}}, "structure": {"cell": {"a": 3.01, "b": 4.256, "c": 8.512}, "sites": [["V", "1a", 0, 0, 0], ["V", "1c", 0, 0, 0.5], ["V", "2r", 0, 0.5, 0.2486], ["W", "1f", 0.5, 0.5, 0], ["Ru", "1h", 0.5, 0.5, 0.5], ["Ru", "2s", 0.5, 0, 0.2549]], "relaxed_in": "r²SCAN", "starting_structure": "a calculated one from the Alexandria database"}, "ground_state": {"method": "r²SCAN", "program": "dft", "energy_above_hull_meV_per_atom": 20, "magnetic_order": "ferromagnetic"}, "notes_on_the_results": {"notes": ["At V2, a coarser mesh of k-points changes the gradient by 6%.", "By Löwdin's projections, V1's d orbitals hold 3.88 electrons, and dxy + dx²−y² − (dxz + dyz)/2 − dz² is −0.21, with z along the axis of Vzz; V2's d orbitals hold 3.80 electrons, and dxy + dx²−y² − (dxz + dyz)/2 − dz² is +0.02, with z along the axis of Vzz; V3's d orbitals hold 3.84 electrons, and dxy + dx²−y² − (dxz + dyz)/2 − dz² is +0.10, with z along the axis of Vzz. These counts move charge from anions to cations, so they compare only between sites with like neighbours, and to about 0.03 electron. A positive imbalance makes Vzz more positive, but uneven p orbitals, which aren't counted, often outweigh it.", "At W, Ru1 and Ru2, a coarser mesh of k-points may change the gradient by up to a quarter, or by 0.04 × 10²¹ V/m² where it is small.", "Where the asymmetry is near 1, Vzz's sign and axis say little."]}, "run_times": {"this_property": ["r²SCAN single point with electric field gradients, 2 runs (8 atoms, spin-polarised): 79 s (1,650 k-points) and 1.7 min (3,528 k-points) on 16 vCPUs (AMD EPYC).", "r²SCAN single point (8 atoms, 768 k-points, spin-polarised): 40 s on 16 vCPUs (AMD EPYC).", "Together these used 59 vCPU-minutes."]}}